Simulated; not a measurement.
{"formula": "CsAlP2Se7", "space_group": "C2", "property": "effective masses", "method": {"name": "r²SCAN+rVV10 without spin–orbit coupling or phonons, as the bare bands' conductivity masses, averaged over each edge's carriers at 300 K", "program": "The DFT code and BoltzTraP2 26.3.1", "known_error": "In our tests against HSE06 with spin–orbit coupling, r²SCAN's mean masses were 8% off for the electrons of 12 semiconductors and 13% off for the holes of nine, which were mostly too light."}, "notes": ["A carrier's mass is the harmonic mean over directions.", "The distance to the next band is the least at one k-point, among the states within 0.1 eV of the edge.", "Coordinates of k are in the reciprocal axes of the conventional cell.", "The remaining notes are on the crystal's structure and ground state.", "The gap in r²SCAN+rVV10 is typically 20 to 30% too narrow, by our tests."], "values": {"electron_mass_mₑ": 0.63, "electron_masses_by_direction_mₑ": {"at 15° from the normal to the bc plane": 0.3, "along b": 0.84, "at 15° from c": 3.3}, "electron_density_of_states_mass_mₑ": 0.9, "effective_density_of_conduction_states_at_300_K_per_cm3": 2.1e+19, "conduction_bottom_at": "Γ", "distance_to_the_next_conduction_band_eV": 0.51, "hole_mass_mₑ": 1.4, "hole_masses_by_direction_mₑ": {"along b": 1.1, "at 9° from [101]": 1.1, "at 23° from c": 4.4}, "hole_density_of_states_mass_mₑ": 2.8, "effective_density_of_valence_states_at_300_K_per_cm3": 1.2e+20, "valence_top_at": "near k = (0.14, 0, −0.18)", "distance_to_the_next_valence_band_eV": 0.08}, "structure": {"cell": {"a": 9.105, "b": 10.095, "c": 6.937, "beta": 97.73}, "sites": [["Cs", "2a", 0, 0, 0], ["Al", "2b", 0, 0.5824, 0.5], ["P", "4c", 0.2008, 0.2327, 0.575], ["Se", "2b", 0, 0.0947, 0.5], ["Se", "4c", 0.141, 0.4101, 0.726], ["Se", "4c", 0.156, 0.6063, 0.2229], ["Se", "4c", 0.1806, 0.7544, 0.6771]], "relaxed_in": "r²SCAN+rVV10", "starting_structure": "a calculated one from the Open Quantum Materials Database"}, "ground_state": {"method": "r²SCAN+rVV10", "program": "dft", "energy_above_hull_meV_per_atom": 0, "magnetic_order": "none"}, "notes_on_the_results": {"notes": ["The valence band comes within 0.02 eV of its top at Γ too."]}, "run_times": {"this_property": ["r²SCAN+rVV10 single point with band energies, 6 runs (11 atoms, 36 k-points): from 8 s (bands at 52 k-points) to 41 s (bands at 320 k-points) on 16 vCPUs, summing to 2.7 min.", "r²SCAN+rVV10 single point with band energies (11 atoms, 36 k-points, bands at 1 k-point): 15 s on 4 vCPUs (Intel Xeon).", "BoltzTraP2, band interpolation and Boltzmann transport (11 atoms, 6 bands, 759 irreducible k-points): 32 s on 4 vCPUs (AMD EPYC).", "Together these used 46 vCPU-minutes."]}}